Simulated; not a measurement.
{"formula": "Ba3Sc2Bi4", "space_group": "C2/m", "property": "lattice thermal conductivity", "of": {"temperature_K": 600}, "method": {"name": "the phonons' Boltzmann equation with three-phonon, four-phonon and isotope scattering but none by electrons, and wave-like tunnelling between branches, on forces from r²SCAN+rVV10", "program": "The DFT code, phono3py 4.13 and FourPhonon 1.3, with our own scripts for the force constants", "known_error": "In our tests near 300 K, some in PBEsol, crystals that were too anharmonic for this method or had imaginary modes came out at 0.3 to 4 times the measured value."}, "notes": ["The crystal is taken as perfectly ordered, and any mixing of its elements on one kind of site, as in a solid solution, would usually lower the conductivity, and greatly if their masses differ widely.", "An element's sites are numbered in the order in which the structure lists them.", "The supercells' electrons are smeared by 0.2 eV, which weakens any anomaly that comes from the Fermi surface.", "Wavevectors q are in the reciprocal axes of the conventional cell.", "The vibrations are calculated without spin–orbit coupling, which can shift them with such heavy atoms."], "caution": "Some of these results are doubtful; see the notes after them.", "structure": {"cell": {"a": 18.274, "b": 4.812, "c": 8.53, "beta": 111.4}, "sites": [["Ba", "2a", 0, 0, 0], ["Ba", "4i", 0.1249, 0, 0.5463], ["Sc", "4i", 0.3258, 0, 0.0173], ["Bi", "4i", 0.217, 0, 0.2052], ["Bi", "4i", 0.4772, 0, 0.2719]], "relaxed_in": "r²SCAN+rVV10", "starting_structure": "a calculated one from the Alexandria database"}, "values": {"conductivity_W_per_m_K": null}, "ground_state": {"method": "r²SCAN+rVV10", "program": "dft", "energy_above_hull_meV_per_atom": 67, "magnetic_order": "none"}, "notes_on_the_results": {"notes": ["The conductivity isn't settled, since in displacements as large as thermal motion's at 600 K the cubic forces are 30.6% of the harmonic ones, and we trust force constants of the lattice at rest only up to 30%. Its phonons' widths are on average 3.3% of their frequencies. The fitted force constants give no imaginary phonon.", "The solution itself came to 0.52 W/(m K), as a mean over directions. That and the figures below may be far off, and count as no values. In our tests, crystals that were too anharmonic mostly came out at 0.4 to 0.9 times their measured conductivities, but CuI at 4 times. The force constants were fitted to the forces in 158 randomly displaced supercells, without the long-range forces of Born charges, which need a gap.", "By direction, the solution came to 0.42 W/(m K) along a, 0.75 along b and 0.38 along c, and its principal values are 0.38, 0.44 and 0.75. The lowest lies 13° from c.", "In r²SCAN+rVV10 the crystal has no gap, or one of under 0.1 eV. Heat that electrons carry, which is most of a good metal's, is left out, and so is their scattering of phonons. In our test, InAs, InSb and black phosphorus, whose calculated gaps are under 0.1 eV, came within 13% of their measured conductivities. Cu, TiC and θ-TaN came within 15% of the lattice's part in published calculations that have that scattering, but W was 4 times as high. Al was about 2 to 3.5 times as high as published even without it. TiN, HfN, TaC and NbC, which were checked for their high values, were 4 to 9 times as high as published lattice parts.", "The heat capacity is 1.06 MJ/(m³ K). In displacements as large as classical thermal motion's, the cubic forces are 31% of the harmonic ones. The strongest bonds set that figure, which says little of a loosely held atom. Over all the modes, most of which carry little heat, the phonons' widths are on average 3.3% of their frequencies, and would be 2.2% without four-phonon scattering. Four-phonon collisions make 18% of the scattering of those that carry the heat.", "Half of the heat is carried by phonons below 30 cm⁻¹, and nine tenths below 82, in a spectrum that reaches 239 and whose widest gap runs from 110 to 157. Half is carried by free paths of over 6.4 nm, in modes that hold 2.3% of the heat capacity. Half is carried by phonons that are faster than 1.2 km/s, and half by those that live longer than 5.3 ps. These medians follow whichever modes still carry the heat, so more scattering can raise them.", "By frequency, in steps of 20 cm⁻¹ from zero, the shares of the heat are 31, 32, 20, 7, 1, 0, 0, 0, 2 and 3%, with 3% above 200. By branch, counted from the lowest at each wavevector, the first 6 carry 22, 20, 20, 6, 4 and 4%, and the other 21 together 23%.", "These are the 8 modes with the largest shares of the heat on this mesh of 1,350 wavevectors, each with its number of equivalent wavevectors, its frequency, speed and lifetime, and their joint share: branch 3 at q = (0, 1/15, 0), ×2, 13 cm⁻¹, 2.8 km/s, 41 ps, 2.6%; branch 1 at q = (0, 1/15, 1/9), ×4, 9 cm⁻¹, 1.3 km/s, 78 ps, 1.8%; branch 3 at q = (0, 0, 1/9), ×2, 12 cm⁻¹, 2.6 km/s, 32 ps, 1.6%; branch 1 at q = (1/5, 0, −1/9), ×2, 8 cm⁻¹, 1.5 km/s, 78 ps, 1.3%; branch 3 at q = (1/5, 1/15, 0), ×4, 18 cm⁻¹, 2.8 km/s, 12 ps, 1.2%; branch 3 at q = (1/5, 0, 0), ×2, 11 cm⁻¹, 2.9 km/s, 21 ps, 1.0%; branch 3 at q = (1/5, 1/15, −1/9), ×4, 18 cm⁻¹, 2.7 km/s, 11 ps, 1.0%; branch 2 at q = (0, 1/15, 0), ×2, 8 cm⁻¹, 1.7 km/s, 41 ps, 1.0%. The modes nearest Γ also stand for the longer waves that the mesh misses, so their shares, and those of the lowest frequencies, depend on the mesh. The four-phonon rates are sampled at random, so the lifetime and share of a mode that is scattered mostly that way can be far off.", "It would be 24% higher without four-phonon scattering, the same with one isotope of each element, and 1% lower by relaxation times, which treat every collision as resisting the flow. Tunnelling between modes gives 14% of it, or 0.07 W/(m K), which is left out of the shares of the heat above. Our own correction for the longest sound waves, which phono3py's mesh samples poorly, gives 7% of the conductivity. In grains of 100 nm, whose walls scatter every phonon, it is 0.46 W/(m K), or 88% as much. That includes 0.07 W/(m K) of tunnelling, which was calculated again with the walls' scattering added to the modes' widths. Of the heat in those grains, tunnelling aside, half is carried below 35 cm⁻¹ and nine tenths below 104, and the lowest three branches carry 57%. With tunnelling, the conductivity within such a grain is 0.37 W/(m K) along a, 0.67 along b and 0.33 along c. Tunnelling isn't calculated again for the mean values without four-phonon scattering and with one isotope of each element, but is held at 0.07 W/(m K).", "By the fitted force constants, the lowest optical mode at Γ is 37 cm⁻¹, moving the atoms mostly along c, with 68% of its kinetic energy on Bi (46% on Bi1 and 22% on Bi2) and 25% on Ba (15% on Ba1); and the lowest mode of the waves that double the cell, at the zone-boundary point q = (1, 0, 0), is 23 cm⁻¹, moving the atoms mostly along c, with 57% of its kinetic energy on Bi (54% on Bi2) and 43% on Ba (23% on Ba2 and 19% on Ba1). Under 40 cm⁻¹ the fit can be off by tens of cm⁻¹, and can hide a weak instability. A mode can be low because its atoms are heavy, so these shares needn't show which atom is held most loosely.", "A separate calculation of its harmonic spectrum, by frozen waves, found no imaginary mode at its own wavevectors.", "The remaining notes are on the crystal's structure and ground state.", "The ground state's bands, in r²SCAN+rVV10, touch or overlap only slightly, and that functional can close a real gap.", "Spin–orbit coupling takes the ground state's density of states at the Fermi level from 0.19 to 0.26 per eV per atom."]}, "run_times": {"this_property": ["Drawing of randomly displaced supercells: 1 s on 4 vCPUs (Intel Xeon).", "r²SCAN+rVV10 single point, 162 runs: from 8 s (27 atoms, 15 k-points) to 2.5 min (45 atoms, 18 k-points) on 16 vCPUs, summing to 99 min.", "phono3py and FourPhonon, phonon Boltzmann transport with three-phonon scattering and randomly sampled four-phonon processes, after a fit of force constants to given forces (9 atoms, 1,350 three-phonon q-points): 5.7 min on 16 vCPUs (Intel Xeon).", "Together these used 28 vCPU-hours."]}}